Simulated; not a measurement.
{"formula": "TiV2Au", "space_group": "Ama2", "property": "electric field gradients and quadrupole couplings", "method": {"name": "r²SCAN", "program": "dft", "known_error": "These runs use the DFT code's usual PAW data, as the ground state did."}, "notes": ["The gradients are for atoms at rest. Vzz is the tensor's principal value of largest size. A coupling is the size of eQVzz/h, for the isotope's tabulated quadrupole moment Q (Stone, IAEA, INDC(NDS)-0833, 2021). A site's number counts its element's sites in the structure's order.", "Spin–orbit coupling is left out, which can move the gradients at and beside Au. In our tests it moved some heavy elements' by next to nothing, and Bi's in Bi₂Se₃ by over half.", "The gradients are those of the magnetic state, whose order, uneven filling of the orbitals or slight distortion can give a site a gradient or an asymmetry that the structure's symmetry forbids. Where it makes a site's atoms differ, the largest is given. An NQR line leaves out the hyperfine field of that order, which would split it.", "The remaining notes are on the crystal's structure and ground state.", "r²SCAN can give a metal moments that are too large, or that the real one lacks, and can choose the wrong order."], "caution": "Some of these results are doubtful; see the notes after them.", "values": {"sites": {"Ti": {"Vzz_1e21_V_per_m2": 1.2, "asymmetry": 0.48, "isotope": "49Ti", "quadrupole_coupling_size_MHz": 7.18, "highest_NQR_line_MHz": 1.5}, "V1": {"Vzz_1e21_V_per_m2": -0.65, "asymmetry": 0.91, "isotope": "51V", "quadrupole_coupling_size_MHz": 0.818, "highest_NQR_line_MHz": 0.16}, "V2": {"Vzz_1e21_V_per_m2": 1.92, "asymmetry": 0.75, "isotope": "51V", "quadrupole_coupling_size_MHz": 2.42, "highest_NQR_line_MHz": 0.487}, "Au": {"Vzz_1e21_V_per_m2": 1.2, "asymmetry": 0.99, "isotope": "197Au", "quadrupole_coupling_size_MHz": 15.8, "highest_NQR_line_MHz": 9.11}}}, "structure": {"cell": {"a": 4.937, "b": 7.052, "c": 6.985}, "sites": [["Ti", "4b", 0.25, 0.1297, 0], ["V", "4a", 0, 0, 0.3873], ["V", "4b", 0.25, 0.3827, 0.2502], ["Au", "4b", 0.25, 0.256, 0.6278]], "relaxed_in": "r²SCAN", "starting_structure": "a calculated one from the Open Quantum Materials Database"}, "ground_state": {"method": "r²SCAN", "program": "dft", "energy_above_hull_meV_per_atom": null, "magnetic_order": "antiferromagnetic", "kind_of_order_is_decided_in_this_method": false}, "notes_on_the_results": {"notes": ["By Löwdin's projections in the DFT code, Au's d orbitals hold 9.45 electrons, and dxy + dx²−y² − (dxz + dyz)/2 − dz² is 0.00, with z along the axis of Vzz. These counts move charge from anions to cations, so they compare only between sites with like neighbours, and to about 0.03 electron. A positive imbalance makes Vzz more positive, but uneven p orbitals, which aren't counted, often outweigh it.", "The gradient at Au is less sure than the known error says. Those of linear gold(I) were 11 to 38% too small, and those of square-planar gold(III) up to 1.9 mm/s off, most of all where the measured one is near zero.", "At Ti, V1 and V2, a coarser mesh of k-points may change the gradient by up to a quarter, or by 0.04 × 10²¹ V/m² where it is small.", "Where the asymmetry is near 1, Vzz's sign and axis say little.", "The remaining notes are on the crystal's structure and ground state.", "The magnetic order is undecided, since the lowest states are too close to rank with confidence.", "We don't give the energy above the hull, which is in doubt."]}, "run_times": {"this_property": ["r²SCAN single point with electric field gradients (8 atoms, 3,168 k-points, spin-polarised): 6.0 min on 60 vCPUs (Intel Xeon).", "r²SCAN single point with electric field gradients on a coarser k-mesh as a check (8 atoms, 1,458 k-points, spin-polarised): 6.4 min on 16 vCPUs (Intel Xeon).", "r²SCAN single point (8 atoms, 700 k-points, spin-polarised): 3.6 min on 16 vCPUs (AMD EPYC).", "Together these used 8.7 vCPU-hours."]}}